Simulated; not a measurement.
{"series": "Capture at the (+2/+1) level of N_O in wurtzite ZnO, alone and with a neighbouring defect", "what_changes": "the neighbour", "about": "These values are gathered from the members' own records, and the series may have further members that aren't given here. A pair of members is compared in the methods that have both. The methods disagree on it if two put it in opposite orders, each by more than any stated margin, and it's otherwise too close to tell if one is within that margin. Signs are counted likewise. A percentage is null where the mean size is within the margin. Agreement between methods doesn't show that they're right.", "quantities": [{"quantity": "the level above the valence band, in eV", "methods_and_checks": ["DFT, in supercells of 120 to 224 sites, with the screened hybrid HSE06, r²SCAN with 1/ε∞ of exact exchange (DD-r²SCAN), the middle-range hybrid HISS and plain r²SCAN. Each has its own band edges and its own curves, along the line between the two charges' minima. A small v is a vacancy. HSE06's levels passed their lab check, missing 55 measured ones, mostly in Si, Ge and GaN, by 0.13 eV on average (10% of the gap), while HISS's and r²SCAN's failed it. HSE06's differences within a host missed by 0.14 eV, nearly their own mean size, its only three in oxides were about 0.4 eV too shallow, and no gate oxide or silicon nitride was checked."], "members": [{"member": "N_O–v_O", "note": "It's outside the gap in r²SCAN.", "DD-r²SCAN": 1.08, "HISS": 1.1}, {"member": "Li_Zn–N_O", "note": "+1 is never the stable charge. Its own record has further notes.", "HSE06": 1.23, "DD-r²SCAN": 1.72, "HISS": 1.75, "r²SCAN": 0.29}, {"member": "N_O–N_O", "note": "+1 is never the stable charge. Its own record has further notes.", "HSE06": 1.86, "DD-r²SCAN": 2.25, "HISS": 2.35}, {"member": "N_O–Na_Zn", "note": "+1 is never the stable charge. Its own record has further notes. In N_O–Na_Zn(+2), Na has left its site. In N_O–Na_Zn(+1), N has left its site.", "HSE06": 1.23, "DD-r²SCAN": 1.71, "HISS": 1.72, "r²SCAN": 0.32}, {"member": "N_O–S_O", "note": "It's outside the gap in r²SCAN.", "HSE06": 0.59, "DD-r²SCAN": 1.05, "HISS": 1.08, "r²SCAN": -0.21}, {"member": "N_O–Zn_i", "note": "It's outside the gap in r²SCAN.", "HSE06": 0.14, "DD-r²SCAN": 0.66, "HISS": 0.67, "r²SCAN": -0.41}, {"member": "Ag_Zn–N_O", "note": "+1 is never the stable charge.", "HSE06": 1.3, "DD-r²SCAN": 1.82, "HISS": 1.99}]}, {"quantity": "the mean of the two charges' relaxation energies, in eV", "methods_and_checks": ["DFT, in supercells of 120 to 224 sites, with the screened hybrid HSE06, r²SCAN with 1/ε∞ of exact exchange (DD-r²SCAN), the middle-range hybrid HISS and plain r²SCAN. Each has its own band edges and its own curves, along the line between the two charges' minima. A small v is a vacancy. These missed their lab check: 20 in HSE06, mostly in GaN, were too large by 0.17 eV on average (53% of their mean), as an offset and not a factor, though changes within a host were good to 28%."], "members": [{"member": "N_O–v_O", "note": "r²SCAN's rests on an extended curve.", "HSE06": 0.68, "DD-r²SCAN": 0.76, "HISS": 0.85, "r²SCAN": 0.44}, {"member": "Li_Zn–N_O", "note": "+1 is never the stable charge. Its own record has further notes. HSE06's and r²SCAN's rest on an extended curve.", "HSE06": 1.42, "DD-r²SCAN": 1.51, "HISS": 1.61, "r²SCAN": 1.14}, {"member": "N_O–N_O", "note": "+1 is never the stable charge. Its own record has further notes. HSE06's and DD-r²SCAN's rest on an extended curve."}, {"member": "N_O–Na_Zn", "note": "+1 is never the stable charge. Its own record has further notes. In N_O–Na_Zn(+2), Na has left its site. In N_O–Na_Zn(+1), N has left its site. HSE06's and r²SCAN's rest on an extended curve.", "HSE06": 1.44, "DD-r²SCAN": 1.52, "HISS": 1.62, "r²SCAN": 1.15}, {"member": "N_O–S_O", "note": "r²SCAN's rests on an extended curve.", "HSE06": 0.85, "DD-r²SCAN": 0.91, "HISS": 0.96, "r²SCAN": 0.68}, {"member": "N_O–Zn_i", "note": "HSE06's and r²SCAN's rest on an extended curve.", "HSE06": 0.76, "DD-r²SCAN": 0.88, "HISS": 1.07}, {"member": "Ag_Zn–N_O", "note": "+1 is never the stable charge.", "HSE06": 0.96, "DD-r²SCAN": 1.01, "HISS": 1.06, "r²SCAN": 0.79}]}, {"quantity": "the classical barrier to capturing an electron, in eV, where the level is in the gap and the curves give one under 2.5", "methods_and_checks": ["DFT, in supercells of 120 to 224 sites, with the screened hybrid HSE06, r²SCAN with 1/ε∞ of exact exchange (DD-r²SCAN), the middle-range hybrid HISS and plain r²SCAN. Each has its own band edges and its own curves, along the line between the two charges' minima. A small v is a vacancy. These missed their lab check: half of 16 in HSE06 were 0.12 to 2.3 eV where the measured activation energy is under 0.09, so a high one doesn't show that the real capture is slow."], "members": [{"member": "N_O–v_O"}, {"member": "Li_Zn–N_O", "note": "+1 is never the stable charge. Its own record has further notes. HSE06's and r²SCAN's rest on an extended curve.", "HSE06": 0.01, "DD-r²SCAN": 0.0, "HISS": 0.0, "r²SCAN": 0.02}, {"member": "N_O–N_O", "note": "+1 is never the stable charge. Its own record has further notes. HSE06's and DD-r²SCAN's rest on an extended curve."}, {"member": "N_O–Na_Zn", "note": "+1 is never the stable charge. Its own record has further notes. In N_O–Na_Zn(+2), Na has left its site. In N_O–Na_Zn(+1), N has left its site. HSE06's and r²SCAN's rest on an extended curve.", "HSE06": 0.01, "DD-r²SCAN": 0.0, "HISS": 0.0, "r²SCAN": 0.03}, {"member": "N_O–S_O"}, {"member": "N_O–Zn_i"}, {"member": "Ag_Zn–N_O", "note": "+1 is never the stable charge. HSE06's, DD-r²SCAN's, HISS's and r²SCAN's rest on an extended curve.", "HSE06": 0.02, "DD-r²SCAN": 0.09, "HISS": 0.06, "r²SCAN": 0.01}]}, {"quantity": "the classical barrier to capturing a hole, in eV, where the level is in the gap and the curves give one under 2.5", "methods_and_checks": ["DFT, in supercells of 120 to 224 sites, with the screened hybrid HSE06, r²SCAN with 1/ε∞ of exact exchange (DD-r²SCAN), the middle-range hybrid HISS and plain r²SCAN. Each has its own band edges and its own curves, along the line between the two charges' minima. A small v is a vacancy. These missed their lab check: half of 16 in HSE06 were 0.12 to 2.3 eV where the measured activation energy is under 0.09, so a high one doesn't show that the real capture is slow."], "members": [{"member": "N_O–v_O", "HSE06": 0.0, "DD-r²SCAN": 0.06, "HISS": 0.03}, {"member": "Li_Zn–N_O", "note": "+1 is never the stable charge. Its own record has further notes.", "HSE06": 0.0, "DD-r²SCAN": 0.03, "HISS": 0.01}, {"member": "N_O–N_O", "note": "+1 is never the stable charge. Its own record has further notes."}, {"member": "N_O–Na_Zn", "note": "+1 is never the stable charge. Its own record has further notes. In N_O–Na_Zn(+2), Na has left its site. In N_O–Na_Zn(+1), N has left its site. r²SCAN's rests on an extended curve.", "HSE06": 0.0, "DD-r²SCAN": 0.03, "HISS": 0.01}, {"member": "N_O–S_O", "note": "DD-r²SCAN's and HISS's rest on an extended curve.", "HSE06": 0.02, "DD-r²SCAN": 0.01, "HISS": 0.01}, {"member": "N_O–Zn_i", "DD-r²SCAN": 0.01, "HISS": 0.02}, {"member": "Ag_Zn–N_O", "note": "+1 is never the stable charge.", "HSE06": 0.04}]}]}